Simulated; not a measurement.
{"formula": "Li2FeF6", "space_group": "P4_2/mnm", "property": "Bader charges", "method": {"name": "r²SCAN+U (U = 2.5 eV on Fe), with Bader's analysis of the density", "program": "our DFT code", "known_error": "In our tests on over 100 crystals, our DFT code's and VASP's mean charges of an element differed by 0.01 e in the median, and by about 0.3 e at most, in perchlorates, where our DFT code's match a calculation with all the electrons."}, "notes": ["Sites are numbered by element in the order of the structure's list, and are given only where an element's atoms differ by 0.05 e or more.", "A Bader charge is not an oxidation state: in a salt it's usually smaller, and in an alloy it also counts how the atoms share the space.", "Our own script averages the atoms' charges, and gives any maximum of the density on a bond between two like atoms of a non-metal or metalloid to those atoms.", "The remaining notes are on the crystal's structure and ground state.", "In our tests on five chlorides and bromides, the gap in r²SCAN with a U was up to 1.5 eV too narrow. We have tested no fluoride, whose gap may be several eV too narrow.", "r²SCAN+U can choose the wrong magnetic order, or give one to a crystal that really has none."], "values": {"mean_charges_e": {"Li": 0.92, "Fe": 2.26, "F": -0.68}, "charges_of_unlike_sites_e": {"F1": -0.77, "F2": -0.64}, "mean_basin_volumes_Å3": {"Li": 2.9, "Fe": 6.3, "F": 13.6}}, "structure": {"cell": {"a": 4.67, "c": 8.618}, "sites": [["Li", "4e", 0, 0, 0.3467], ["Fe", "2a", 0, 0, 0], ["F", "4f", 0.2933, 0.2933, 0], ["F", "8j", 0.3146, 0.3146, 0.347]], "relaxed_in": "r²SCAN+U (U = 2.5 eV on Fe)", "starting_structure": "a calculated one from the Materials Project"}, "ground_state": {"method": "r²SCAN+U", "program": "our DFT code", "energy_above_hull_meV_per_atom": 0, "magnetic_order": "antiferromagnetic"}, "run_times": {"this_property": ["Our DFT code, r²SCAN+U single point with Bader charges (36 atoms, 96 k-points, spin-polarised): 99 s on 16 vCPUs (Intel Xeon)."]}}